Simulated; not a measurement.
{"formula": "Na2Pd(SO4)2", "space_group": "P-1", "property": "relaxed structure and formation energy", "method": {"name": "r²SCAN", "program": "dft", "known_error": "On oxides and halides in our tests, it missed measured formation enthalpies by 0.07 eV per atom and volumes by 1% on average. Its competing phases and elements may have used any of our builds. Put on one zero, their energies agreed within 0.13 meV per atom in nine of ten, but about one magnetic run in fifty ended in another state."}, "notes": ["The hull is built from a list of measured and predicted phases of these elements, in the same method. Most of those were relaxed by a learned potential and then loosely by DFT, which in a few left the potential's cell as it was.", "In our tests the cohesive energies of 22 transition metals missed by 0.4 eV per atom on average, and a compound carries its elements' errors in proportion.", "A label such as O1 counts that element's sites, in the structure's order.", "Our list of phases has no other structure of this formula, so none was compared.", "In our tests on compounds of Rh, Ir, Pd, Pt or Au with oxygen or a halogen, the gap in r²SCAN was typically 30 to 50% narrower than HSE06's, which may itself be too wide."], "values": {"formation_energy_eV_per_atom": -1.586, "energy_above_hull_meV_per_atom": 0, "cohesive_energy_eV_per_atom": 4.27, "band_gap_eV": 2.11, "gap_is_direct": true, "least_direct_gap_eV": 2.11, "density_g_per_cm3": 3.23, "volume_Å3_per_atom": 13.61, "magnetic_order": "none", "dimensions_of_bonding": 3, "is_polar": false, "nearest_neighbours_Å": {"S–O": 1.46, "Pd–O": 2.02, "Na–O": 2.35}, "neighbours": {"Na": "6 O at 2.35 to 2.69 Å", "Pd": "4 O (2 at 2.02 and 2 at 2.03 Å) [PdO₄ square, angles 85 to 95°]", "S": "4 O (2 at 1.46 and 2 at 1.52 Å)", "O1": "1 S at 1.46 Å and 2 Na at 2.40 and 2.69 Å", "O2 and O3": "1 S at 1.52 Å, 1 Pd at 2.02 to 2.03 Å (S–O–Pd 120 to 124°) and 1 Na at 2.40 to 2.41 Å", "O4": "1 S at 1.46 Å and 2 Na at 2.35 Å"}, "shortest_distances_of_other_pairs_Å": {"Na–Na": 3.62, "Na–Pd": 3.64}, "lowest_mixture_of_other_formulas": [{"formula": "Na2S2O7", "space_group": "P-1", "share_of_atoms": 0.846, "formation_energy_eV_per_atom": -1.748, "structure_is_from": "the Materials Project"}, {"formula": "PdO", "space_group": "P4_2/mmc", "share_of_atoms": 0.154, "formation_energy_eV_per_atom": -0.586, "structure_is_from": "the Materials Project"}], "energy_above_that_mixture_meV_per_atom": -17}, "structure": {"cell": {"a": 4.789, "b": 5.903, "c": 6.875, "alpha": 75.34, "beta": 87.02, "gamma": 70.38}, "sites": [["Na", "2i", 0.3148, 0.2783, 0.3081], ["Pd", "1a", 0, 0, 0], ["S", "2i", 0.3796, 0.3114, 0.7843], ["O", "2i", 0.216, 0.5691, 0.6863], ["O", "2i", 0.2417, 0.2267, 0.9809], ["O", "2i", 0.3189, 0.6918, 0.1553], ["O", "2i", 0.4059, 0.1416, 0.6578]], "relaxed_in": "r²SCAN", "before_relaxation": {"source": "a calculated one from the Open Quantum Materials Database", "space_group": "P-1", "cell": {"a": 4.755, "b": 5.745, "c": 6.823, "alpha": 74.62, "beta": 86.01, "gamma": 70.66}, "sites": [["Na", "2i", 0.3002, 0.2662, 0.3125], ["Pd", "1a", 0, 0, 0], ["S", "2i", 0.3808, 0.3235, 0.7799], ["O", "2i", 0.2222, 0.5909, 0.6819], ["O", "2i", 0.2442, 0.2355, 0.9832], ["O", "2i", 0.3109, 0.6834, 0.1665], ["O", "2i", 0.3953, 0.1495, 0.6544]]}}, "notes_on_the_results": {"notes": ["DFT reaches this structure both by itself and after a learned potential has taken the relaxation's first steps. No distortion of lower symmetry was looked for, except any that an order of spins or orbitals brings, so the crystal may be unstable against one.", "Through its 6 O, Na shares edges with 1 Na and 1 S, and corners with 2 Na (Na–O–Na 140°), 2 Pd and 4 S. Through its 4 O, Pd shares corners with 4 Na and 4 S. Through its 4 O, S shares an edge with 1 Na, and corners with 4 Na and 2 Pd.", "The formation energy is relative to bcc Na, fcc Pd (ferromagnetic in r²SCAN, unlike the real metal; the moments lower that metal by about 10 meV per Pd atom), orthorhombic S₈ and O₂ molecules.", "The relaxed crystal is itself among the listed phases, one from OQMD.", "No moments survive from a start with parallel spins.", "The band gap is direct, at the zone-boundary point k = (0.5, 0.5, 0). The conduction bands are as low at a point near k = (0.39, 0.5, −0.11), to within 0.01 eV. Here k is in the reciprocal axes of the conventional cell."]}, "run_times": {"relaxation_and_ground_state": ["The learned potential PET-MAD, first guess at the structure, which DFT may not use (13 atoms): 10 s on 4 vCPUs (Intel Xeon).", "r²SCAN single point, 2 runs (13 atoms, 60 k-points, spin-polarised): 25 to 27 s each on 4 vCPUs (Intel Xeon).", "r²SCAN single point (13 atoms, 240 k-points): 8 s on 16 vCPUs (AMD EPYC).", "r²SCAN relaxation, 2 runs (13 atoms, 6 steps): 5 s (60 k-points) and 11 s (48 k-points) on 16 vCPUs.", "r²SCAN single point with band energies (13 atoms, 60 k-points, bands at 216 k-points): 18 s on 16 vCPUs (Intel Xeon).", "r²SCAN single point with band energies (13 atoms, 60 k-points, bands at 38 k-points): 17 s on 4 vCPUs (Intel Xeon).", "Together these used 16 vCPU-minutes."]}}